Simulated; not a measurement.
{"material": "A free film of θ (C2/m) Al2O3 with (001) faces, 6 layers of cations thick, in a 2×1 cell, at its crystal's own lattice, with 1 × (H2O taken up) on each face of the cell", "series": ["A free film of θ (C2/m) Al2O3 with (001) faces, 6 layers of cations thick, in a 2×1 cell, at its crystal's own lattice, with n × (H2O taken up) on each face of the cell. What changes is the number n.", "A free film of θ (C2/m) Al2O3 with (001) faces, 6 layers of cations thick, in a 2×1 cell, at its crystal's own lattice, with both faces ended alike. What changes is the ending."], "method": "Plane-wave PAW DFT in VASP 6.6.1, with static nuclei and a 600 eV cutoff, on a neutral periodic film of Al24O38H4 with 14 Å of vacuum and a dipole correction. It was cut from the crystal's r²SCAN+rVV10 structure (indexed on a cell of 11.771, 2.904 and 5.610 Å at 90.0°, 104.0° and 90.0°), with a face of 5.807 × 6.062 Å at 76.1°. Energies are on a 2×2 k-mesh that is shifted off Γ. Levels are on a 2×2 one with Γ, which can miss a band's edge, and so are HSE06's energies, as differences from r²SCAN+rVV10's. One-shot HSE06 is HSE06's energy and levels on r²SCAN+rVV10's orbitals, without self-consistency. There is no vibrational energy, substrate or electrode. The learned potential PET-MAD, with an electrostatic term of ours, relaxed 620 arrangements of a face on 2 cuts of the crystal, with the inside held, and then 27 whole films. It also relaxed 1 start made from the forms that like films take at another thickness or strain, in a smaller cell or in a like compound. With steps from PET-MAD, r²SCAN+rVV10 relaxed 3 structures, and this is the lowest that keeps the phase. The others ended +0.03 and +0.81 eV from it. No larger cell was searched, and no other phase unless this film or a like one fell into it. Its cations were cut only as they can be in the face's smallest cell. Every atom was free, with no symmetry. The other functionals' values are single points on that structure and on its crystal's. By our own marks, a film keeps its phase if at most a twentieth of its middle layers' bonds break, as few are new, and as vectors they lie within 0.35 Å of the crystal's on average. A bond that moves by over 1.2 Å counts as broken.", "known_errors": ["r²SCAN+rVV10's adsorption energies of water, with no vibrations, against 10 heats measured on oxides' powders: 39% off on average (our mark is 25%), and 10 are too large in size; the changes between them are 59% off (mark 50%), and 26 of 33 go the right way. This missed our marks.", "r²SCAN+rVV10's adsorption energies of water and ammonia, with no vibrations, against 6 from thermal desorption off single faces of TiO2 and MgO: 24% off on average (our mark is 25%), and 5 are too large in size; the changes between them are 40% off (mark 50%), and 6 of 6 go the right way. This met our marks.", "r²SCAN+rVV10's surface energies with water, against 7 measured on powders: 62% off on average (our mark is 25%), and 0 are too large in size; the changes between them are 92% off (mark 50%), and 13 of 17 go the right way. This missed our marks.", "The crystals' ionisation energies in HSE06, one-shot or self-consistent, against 9 from photoemission on oxides and GaN: 7% off on average (our mark is 10%), and 3 are too large in size; the changes between them are 71% off (mark 50%), and 24 of 27 go the right way. This missed our marks.", "A search with twice the effort, from another seed, found a lower form, by over 0.02 J/m², in 3 of 34 films with an ending or moved ions that keep their phase. The largest gain was 0.09 J/m², or 8% of their mean surface energy.", "The records give the forms so found, but a film with no such start may have missed as much.", "With hydrogen on the faces, the levels depend on which of several nearly tied arrangements is lowest. In 33 of our first 94 watered films with several forms, those within 0.1 eV of each other differed by over 0.5 eV in the vacuum's step, and by up to 1.9 eV, or 30% of an ionisation energy.", "In PBEsol, Quantum ESPRESSO's energies for each area differ from VASP's by 1.1% on average, in 82 of our bare films.", "On average over the 27 of our bare Al2O3 films that had both, one-shot HSE06 differs from self-consistent HSE06 by 0.2% in the energy for each area, +0.06 eV (+0.8%) in the ionisation energy and -0.01 eV (-0.2%) in the gap."], "thickness_at_the_crystal's_density_nm": 1.63, "r²SCAN+rVV10_phase": "Of the 56 bonds that its middle has as cut, it has broken 0, and it has made 0 new. As vectors they lie 0.03 Å from the crystal's. The coordination there is 4.9. So it keeps its phase.", "energies": {"about": "The film's energy over that of its crystal and the gases, for the area of its two faces, so it's their mean. The cell takes up 2 H2O, as free molecules at 0 K.", "surface_energy_J_per_m2": {"r²SCAN+rVV10": 0.775, "r²SCAN": 0.627, "PBEsol": 0.562, "LDA": 0.529, "one-shot HSE06": 0.571, "spread_as_percent_of_the_main_value": 32}, "the_compound's_usual_phase": "α (corundum, R-3c)", "the_film's_energy_over_that_phase's_crystal_and_the_gases_meV_per_cation": {"r²SCAN+rVV10": 214.8, "r²SCAN": 166.0, "PBEsol": 194.6, "LDA": 221.8, "one-shot HSE06": 146.6}, "its_own_crystal's_part_of_that_meV_per_cation": {"r²SCAN+rVV10": 76.9, "r²SCAN": 54.6, "PBEsol": 94.7, "LDA": 127.8, "one-shot HSE06": 45.1}, "coverage": "2.93 × (H2O taken up) per nm²", "energy_of_the_change_from_the_bare_film_eV": {"for": "each (H2O taken up)", "r²SCAN+rVV10": -2.536, "r²SCAN": -2.393, "PBEsol": -2.448, "LDA": -2.937, "one-shot HSE06": -2.206, "methods_agree_on_the_sign": "yes"}}, "r²SCAN+rVV10_stress": {"about": "The film's stress beyond its crystal's, as the mean of its two faces. It's positive where a face would shrink, and x is along the cell's first axis.", "surface_stress_N_per_m": {"xx": -3.65, "yy": -0.95, "xy": -0.08}}, "levels_eV": {"the_top's_vacuum_over_the_bottom's": {"r²SCAN+rVV10": 0.0, "r²SCAN": 0.0, "PBEsol": 0.0, "LDA": 0.0}, "about_the_edges": "Against the vacuum beside each face. The film's own edges are its last filled and first empty levels, wherever in the film they lie. The crystal's edges are those of the bulk, placed by the mean potential at the middle layers' cations, so they leave out surface states and confinement.", "the_film's_own_edges": {"r²SCAN+rVV10": {"top": {"ionisation_energy": 7.09, "electron_affinity": 2.07}, "bottom": {"ionisation_energy": 7.09, "electron_affinity": 2.07}, "gap": 5.02}, "one-shot HSE06": {"top": {"ionisation_energy": 7.96, "electron_affinity": 1.89}, "bottom": {"ionisation_energy": 7.95, "electron_affinity": 1.89}, "gap": 6.07}}, "the_crystal's_edges": {"r²SCAN+rVV10": {"top": {"ionisation_energy": 7.39, "electron_affinity": 1.82}, "bottom": {"ionisation_energy": 7.39, "electron_affinity": 1.82}, "gap": 5.56}, "one-shot HSE06": {"top": {"ionisation_energy": 8.23, "electron_affinity": 1.66}, "bottom": {"ionisation_energy": 8.23, "electron_affinity": 1.66}, "gap": 6.57}}, "change_in_the_crystal's_ionisation_energy_from_the_bare_film_as_the_faces'_mean": {"r²SCAN+rVV10": -1.08, "one-shot HSE06": -1.09, "methods_agree_on_the_sign": "yes"}}, "r²SCAN+rVV10_structure": {"about": "Coordinations are Hoppe's effective ones, with their weighted bond lengths. An anion's charge is Bader's, with its hydrogens'. A face's anions are those down to 1.2 Å under its outer layer of cations.", "space_group_within_0.05_A": "P-1", "its_cut_leaves_two_like_faces": true, "the_crystal": {"coordination": 4.9, "bond_A": 1.85, "bader_charge_e": 2.5, "anions": ["8 O on 3 cations at 1.81 Å, -1.66 e", "4 O on 4 cations at 1.93 Å, -1.68 e"]}, "layers_of_cations_from_the_top": {"coordination": [4.5, 4.9, 4.9, 4.9, 4.9, 4.5], "bond_A": [1.806, 1.842, 1.85, 1.85, 1.842, 1.806], "bader_charge_e": [2.5, 2.5, 2.5, 2.5, 2.5, 2.5]}, "spacings_between_them_A": [2.836, 2.592, 2.836, 2.592, 2.835], "their_changes_from_the_crystal's_percent": [-0.1, -0.5, -0.1, -0.5, -0.1], "each_face's_anions_and_any_foreign_ones_inside": {"top": ["1 O on 2 cations at 1.75 Å, -1.59 e", "4 O on 3 cations at 1.80 Å, -1.67 e", "2 OH on 2 cations at 1.85 Å, -0.86 e"], "bottom": ["1 O on 2 cations at 1.75 Å, -1.59 e", "4 O on 3 cations at 1.80 Å, -1.67 e", "2 OH on 2 cations at 1.85 Å, -0.86 e"]}, "cell_A": [[5.807, 0.0, 0.0], [1.452, 5.886, 0.0], [0.0, 0.0, 31.8]], "fractional_positions": {"H": "0.6870 0.2651 0.7799; 0.1972 0.0750 0.7465; 0.1093 0.6992 0.2535; 0.6195 0.5088 0.2201", "O": "0.6580 0.4000 0.7628; 0.4442 0.0858 0.7417; 0.0189 0.0784 0.7404; 0.8283 0.6872 0.7205; 0.3328 0.6762 0.7199; 0.1600 0.3556 0.6905; 0.6732 0.3168 0.6844; 0.5237 0.9049 0.6547; 0.0243 0.9059 0.6539; 0.3611 0.5521 0.6257; 0.8634 0.5527 0.6256; 0.2076 0.1715 0.5979; 0.7077 0.1688 0.5963; 0.5406 0.8348 0.5746; 0.0421 0.8355 0.5743; 0.8856 0.4545 0.5440; 0.3869 0.4546 0.5439; 0.2277 0.0899 0.5185; 0.7280 0.0870 0.5183; 0.5781 0.6871 0.4817; 0.0785 0.6842 0.4815; 0.9192 0.3194 0.4561; 0.4205 0.3195 0.4561; 0.2641 0.9386 0.4257; 0.7657 0.9392 0.4254; 0.5986 0.6053 0.4038; 0.0988 0.6025 0.4021; 0.4431 0.2213 0.3744; 0.9453 0.2220 0.3743; 0.2822 0.8682 0.3462; 0.7829 0.8691 0.3453; 0.6333 0.4574 0.3156; 0.1465 0.4186 0.3096; 0.9737 0.0980 0.2801; 0.4781 0.0870 0.2796; 0.2875 0.6958 0.2596; 0.8622 0.6884 0.2584; 0.6486 0.3741 0.2373", "Al": "0.4316 0.3620 0.7217; 0.8884 0.3694 0.7211; 0.5366 0.8475 0.7104; 0.0446 0.8337 0.7079; 0.1512 0.3964 0.6360; 0.6511 0.3974 0.6323; 0.7836 0.8637 0.6182; 0.2852 0.8635 0.6180; 0.4646 0.1418 0.5540; 0.9647 0.1411 0.5539; 0.0960 0.6153 0.5354; 0.5958 0.6167 0.5352; 0.7103 0.1573 0.4649; 0.2101 0.1588 0.4647; 0.3415 0.6329 0.4461; 0.8416 0.6322 0.4461; 0.0214 0.9105 0.3820; 0.5229 0.9103 0.3819; 0.6554 0.3767 0.3678; 0.1553 0.3776 0.3641; 0.2619 0.9404 0.2921; 0.7699 0.9266 0.2896; 0.4181 0.4048 0.2790; 0.8749 0.4122 0.2783"}}, "notes_on_the_results": {"doubts": ["It lies on another cut of the crystal than the one that breaks the fewest bonds, on which it ended higher or left its phase. Like films may lie on either cut, and a difference between them can be mainly due to that."]}, "run_times": ["a crystal's r²SCAN+rVV10 relaxation in VASP, with steps from PET-MAD (10 atoms): 394 s on 16 vCPUs (Intel Xeon).", "a search of the faces with the learned potential PET-MAD, 7 runs (30 to 66 atoms): 96 to 349 s each on 16 vCPUs (AMD EPYC, Intel Xeon).", "a film's r²SCAN+rVV10 relaxation in VASP, with steps from PET-MAD, 7 runs (30 to 66 atoms): 283 to 620 s each on 16 vCPUs (AMD EPYC, Intel Xeon).", "relaxations with the learned potential PET-MAD, 6 runs (30 to 66 atoms): 19 to 42 s each on 8 vCPUs (AMD EPYC, Intel Xeon).", "a film's r²SCAN+rVV10 relaxation in VASP, with steps from PET-MAD, 2 runs (66 atoms): 346 to 384 s each on 32 vCPUs (AMD EPYC).", "a film's single points in VASP, in r²SCAN+rVV10, r²SCAN, PBEsol and the LDA, with Bader's charges by critic2 (66 atoms): 359 s on 32 vCPUs (AMD EPYC).", "a film's one-shot HSE06 single point in VASP, after one in r²SCAN+rVV10, 2 runs (30 to 66 atoms): 105 to 343 s each on 16 vCPUs (AMD EPYC).", "a crystal's single points in VASP, in r²SCAN+rVV10, r²SCAN, PBEsol and the LDA, with Bader's charges by critic2, 2 runs (10 to 20 atoms): 132 to 176 s each on 16 vCPUs (AMD EPYC).", "a crystal's one-shot HSE06 single point in VASP, after one in r²SCAN+rVV10 (20 atoms): 112 s on 16 vCPUs (Intel Xeon).", "a crystal's one-shot HSE06 single point in VASP, after one in r²SCAN+rVV10, 3 runs (10 atoms): 70 to 212 s each on 8 vCPUs (AMD EPYC).", "a crystal's r²SCAN+rVV10 relaxation in VASP, with steps from PET-MAD (10 atoms): 409 s on 8 vCPUs (AMD EPYC).", "a crystal's single points in VASP, in r²SCAN+rVV10, r²SCAN, PBEsol and the LDA, with Bader's charges by critic2, 2 runs (10 atoms): 143 to 185 s each on 8 vCPUs (AMD EPYC).", "a film's single points in VASP, in r²SCAN+rVV10, r²SCAN, PBEsol and the LDA, with Bader's charges by critic2 (30 atoms): 188 s on 16 vCPUs (AMD EPYC).", "a film's HSE06 single point in VASP, after one in r²SCAN+rVV10 (30 atoms): 466 s on 32 vCPUs (AMD EPYC).", "a crystal's HSE06 single point in VASP, after one in r²SCAN+rVV10 (10 atoms): 370 s on 16 vCPUs (AMD EPYC).", "a molecule's r²SCAN+rVV10 relaxation in VASP, and its single points in the other functionals (3 atoms): 457 s on 16 vCPUs (AMD EPYC)."]}